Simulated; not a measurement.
{"formula": "In6ReO12", "space_group": "R-3", "property": "infrared spectrum", "method": {"name": "r²SCAN, from the harmonic vibrations at Γ and the Born charges, with those charges from Berry phases, and with the electronic permittivity in HSE06", "program": "dft", "known_error": "In our tests of r²SCAN on 200 measured infrared and Raman lines of 41 crystals, half of the frequencies were within 1.6% and nine in ten within 7%, soft ones worst, but no intensity was compared with a measurement; none of those tests was on a magnet."}, "notes": ["In our tests HSE06's electronic permittivity was 5% below the measured one in MnO, and 7 to 25% below PBEsol+U's in four oxides.", "By symmetry, the optical modes are 9Ag + 9Eg, seen in Raman spectra alone; and 9Au + 9Eu, seen in infrared spectra alone.", "Only a few kinds of bond are examined in naming a mode's motion, so it may also stretch others.", "The lines are at their harmonic, transverse frequencies. Stability away from Γ wasn't calculated. Intensities are areas, averaged over directions and for a mole of the formula as it's written. A relative one has the largest as 100, and is null where symmetry forbids the line. Brackets give the direction of the field that is absorbed. Only the main shares of the kinetic energy are given.", "The values leave out spin–orbit coupling.", "The remaining notes are on the crystal's structure and ground state.", "The magnetic orders were compared without spin–orbit coupling, which is strong on Re, and can change which is lowest.", "r²SCAN can choose the wrong magnetic order, or give one to a crystal that really has none."], "caution": "Some of these results are doubtful; see the notes after them.", "structure": {"cell": {"a": 9.528, "c": 8.928}, "sites": [["In", "18f", 0.0329, 0.2482, 0.645], ["Re", "3a", 0, 0, 0], ["O", "18f", 0.0155, 0.177, 0.8838], ["O", "18f", 0.0198, 0.2185, 0.3943]], "relaxed_in": "r²SCAN", "starting_structure": "a calculated one from the Materials Project"}, "values": {"infrared_active_lines": 18, "strongest_line_cm-1": 308, "its_intensity_km_per_mol": 4142, "total_intensity_km_per_mol": 18541, "highest_polar_longitudinal_frequency_cm-1": 707, "lines": [{"frequency_cm-1": 81, "symmetry": "Eg", "relative_intensity": null, "raman_active": true, "kinetic_energy": "In 84%, O 16%"}, {"frequency_cm-1": 100, "symmetry": "Au (∥ c)", "relative_intensity": 0, "raman_active": false, "kinetic_energy": "In 90%"}, {"frequency_cm-1": 105, "symmetry": "Eg", "relative_intensity": null, "raman_active": true, "kinetic_energy": "In 90%"}, {"frequency_cm-1": 107, "symmetry": "Eu (⊥ c)", "relative_intensity": 24, "raman_active": false, "kinetic_energy": "In 69%, O 18%"}, {"frequency_cm-1": 118, "symmetry": "Ag", "relative_intensity": null, "raman_active": true, "kinetic_energy": "In 68%, O 32%"}, {"frequency_cm-1": 130, "symmetry": "Ag", "relative_intensity": null, "raman_active": true, "kinetic_energy": "In 98%"}, {"frequency_cm-1": 134, "symmetry": "Eu (⊥ c)", "relative_intensity": 43, "raman_active": false, "kinetic_energy": "O 43%, In 39%, Re 18%"}, {"frequency_cm-1": 169, "symmetry": "Au (∥ c)", "relative_intensity": 0, "raman_active": false, "kinetic_energy": "Re 68%, In 23%"}, {"frequency_cm-1": 180, "symmetry": "Ag", "relative_intensity": null, "raman_active": true, "kinetic_energy": "In 86%"}, {"frequency_cm-1": 184, "symmetry": "Eu (⊥ c)", "relative_intensity": 11, "raman_active": false, "kinetic_energy": "In 80%"}, {"frequency_cm-1": 193, "symmetry": "Au (∥ c)", "relative_intensity": 2, "raman_active": false, "kinetic_energy": "In 54%, O 45%"}, {"frequency_cm-1": 207, "symmetry": "Eg", "relative_intensity": null, "raman_active": true, "kinetic_energy": "O 50%, In 50%"}, {"frequency_cm-1": 223, "symmetry": "Ag", "relative_intensity": null, "raman_active": true, "kinetic_energy": "O 61%, In 39%"}, {"frequency_cm-1": 236, "symmetry": "Au (∥ c)", "relative_intensity": 2, "raman_active": false, "kinetic_energy": "O 57%, In 43%"}, {"frequency_cm-1": 244, "symmetry": "Eu (⊥ c)", "relative_intensity": 2, "raman_active": false, "kinetic_energy": "O 57%, In 22%, Re 21%"}, {"frequency_cm-1": 266, "symmetry": "Eg", "relative_intensity": null, "raman_active": true, "kinetic_energy": "O 52%, In 48%"}, {"frequency_cm-1": 303, "symmetry": "Eg", "relative_intensity": null, "raman_active": true, "kinetic_energy": "O 85%, In 15%"}, {"frequency_cm-1": 308, "symmetry": "Au (∥ c)", "relative_intensity": 100, "raman_active": false, "kinetic_energy": "O 86%"}, {"frequency_cm-1": 339, "symmetry": "Ag", "relative_intensity": null, "raman_active": true, "kinetic_energy": "O 100%"}, {"frequency_cm-1": 347, "symmetry": "Eu (⊥ c)", "relative_intensity": 23, "raman_active": false, "kinetic_energy": "O 87%"}, {"frequency_cm-1": 360, "symmetry": "Eu (⊥ c)", "relative_intensity": 82, "raman_active": false, "kinetic_energy": "O 84%"}, {"frequency_cm-1": 382, "symmetry": "Au (∥ c)", "relative_intensity": 4, "raman_active": false, "kinetic_energy": "O 90%"}, {"frequency_cm-1": 394, "symmetry": "Eg", "relative_intensity": null, "raman_active": true, "kinetic_energy": "O 94%"}, {"frequency_cm-1": 419, "symmetry": "Au (∥ c)", "relative_intensity": 1, "raman_active": false, "kinetic_energy": "O 94%"}, {"frequency_cm-1": 446, "symmetry": "Eg", "relative_intensity": null, "raman_active": true, "kinetic_energy": "O 96%"}, {"frequency_cm-1": 455, "symmetry": "Ag", "relative_intensity": null, "raman_active": true, "kinetic_energy": "O 99%"}, {"frequency_cm-1": 490, "symmetry": "Ag", "relative_intensity": null, "raman_active": true, "kinetic_energy": "O 100%"}, {"frequency_cm-1": 494, "symmetry": "Eu (⊥ c)", "relative_intensity": 63, "raman_active": false, "kinetic_energy": "O 92%"}, {"frequency_cm-1": 511, "symmetry": "Au (∥ c)", "relative_intensity": 17, "raman_active": false, "kinetic_energy": "O 96%"}, {"frequency_cm-1": 515, "symmetry": "Eg", "relative_intensity": null, "raman_active": true, "kinetic_energy": "O 99%"}, {"frequency_cm-1": 570, "symmetry": "Eu (⊥ c)", "relative_intensity": 34, "raman_active": false, "kinetic_energy": "O 97%"}, {"frequency_cm-1": 604, "symmetry": "Eu (⊥ c)", "relative_intensity": 27, "raman_active": false, "kinetic_energy": "O 97%", "motion": "stretches Re–O"}, {"frequency_cm-1": 620, "symmetry": "Au (∥ c)", "relative_intensity": 11, "raman_active": false, "kinetic_energy": "O 98%"}, {"frequency_cm-1": 621, "symmetry": "Ag", "relative_intensity": null, "raman_active": true, "kinetic_energy": "O 94%"}, {"frequency_cm-1": 666, "symmetry": "Eg", "relative_intensity": null, "raman_active": true, "kinetic_energy": "O 98%"}, {"frequency_cm-1": 782, "symmetry": "Ag", "relative_intensity": null, "raman_active": true, "kinetic_energy": "O 100%", "motion": "stretches Re–O"}]}, "ground_state": {"method": "r²SCAN", "program": "dft", "energy_above_hull_meV_per_atom": 43, "magnetic_order": "antiferromagnetic"}, "notes_on_the_results": {"notes": ["The second strongest line, at 360 cm⁻¹, is 82% as strong as the strongest, so a small error could make them change places.", "The Born charges, as means over directions and each element's atoms, are 3.59 for In, 7.91 for Re and −2.45 for O. A line's dipole needn't follow from the mean Born charges, since their principal values run from −4.65 to −1.53 for O.", "The remaining notes are on the crystal's structure and ground state.", "Without a U, the gap in r²SCAN of a compound with moments on an open d shell can be several times too narrow."]}, "run_times": {"this_property": ["r²SCAN finite-difference Γ-point phonons with their ground state (38 atoms, 80 k-points, spin-polarised): 19 min on 16 vCPUs (AMD EPYC).", "r²SCAN single point with Berry-phase polarisation, 20 runs (38 atoms, 5×5×5 k-mesh, spin-polarised): 17 s to 2.6 min each on 16 vCPUs (AMD EPYC), summing to 44 min.", "HSE06 single point (38 atoms, 3×3×3 k-mesh, spin-polarised): 58 s on 16 vCPUs (AMD EPYC).", "HSE06 DFPT permittivity and Born charges with their ground state (38 atoms, 3×3×3 k-mesh, further k-points of its own for the field's response, spin-polarised): 12 min on 32 vCPUs (AMD EPYC).", "Together these used 23 vCPU-hours."]}}